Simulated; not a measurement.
{"material": "amorphous Si₄₄B₃₁C₂₀H₅ at 1.994 g/cm³", "family": "covalent amorphous films", "design": {"base": "Si", "second": "B", "second_percent": 31, "third": "H", "third_percent": 5, "fourth": "C", "fourth_percent": 20, "packing": 82}, "nominal_atomic_percent": {"B": 31.0, "C": 20.0, "H": 5.0, "Si": 44.0}, "method": "One cell of this glass, which learned potentials quenched from the melt and DFT then relaxed. One cell's values scatter about the glass's. Springs hindered gas molecules from forming while it was hot, and where there is Si they also hinder any O from bonding to C or H. The density is an input. So fast a quench leaves far more dangling bonds than a real film has, and the composition may really crystallise or unmix. VASP then calculated the cells in r²SCAN+rVV10 at one k-point, without spin. A cell counts as relaxed if no force is over 0.15 eV/Å. A learned potential proposes how the ions follow a strain or a field, and directions in which it slides are pinned. That can leave one cell's modulus a fifth too high. The moduli are Voigt's averages, an upper bound. Neighbours are counted within 0.4 Å of the sum of their covalent radii but not across four-membered rings, and their means are over the atoms other than hydrogen. The mean bond length averages each kind of bond's median, and leaves out bonds to hydrogen. The formation energy is from the elements' crystals and molecules, whose runs had their own cutoff and k-meshes, with no correction. The electrons' responses are plain r²SCAN's. The spectrum is of independent electrons on a finer mesh, with the empty bands raised by HSE06's shift. The index is at 633 nm, from ε∞ in a finite field, with that spectrum's dispersion. A defect's absorption can pull a cell's index below √ε∞.", "check_against_measurements": {"summary": "Against measurements on deposited films, at their measured densities, this method's mean error, and its root-mean-square error in a change, were: Young's modulus 15% high and 31% (9 cases, and 4 with no value); index 31% high and 76% (10 cases, and 7 with no value); dielectric constant κ 4% low and 23% (13 cases, and 1 with no value). Over amorphous materials of all sorts, they were 1% high and 2% for 50 bond lengths, and 1% high and 13% for 53 coordination numbers. The index did no better than predicting no change. No formation energy or thermal conductivity was compared.", "properties": {"Young's modulus": {"bar": "missed, with an error in a change of 31%, against a bar of 22% and 143% for predicting no change", "least_change_taken_as_resolved": "37%"}, "dielectric constant κ": {"bar": "missed, with an error in a change of 23%, against a bar of 15% and 40% for predicting no change", "least_change_taken_as_resolved": "27%"}, "mean bond length": {"bar": "missed, with an error in a change of 2.7% among films, against a bar of 2% and 22% for predicting no change", "least_change_taken_as_resolved": "4%"}, "mean coordination number": {"bar": "missed, with an error in a change of 13% (15% among films), against a bar of 10% and 69% for predicting no change", "least_change_taken_as_resolved": "17%"}}, "failed": {"refractive index": "an error in a change of 76%, against a bar of 3.5% and 18% for predicting no change"}}, "atoms_in_the_cell": {"B": 33, "C": 21, "H": 5, "Si": 46}, "density_g_per_cm3": 1.994, "youngs_modulus_gpa": 107.733, "mean_coordination": 3.98, "mean_bond_length_angstrom": 1.981, "formation_energy_ev_per_atom": 0.406, "pressure_gpa": -4.695, "bulk_modulus_gpa": 54.285, "shear_modulus_gpa": 46.07, "hse06_gap_between_levels_at_gamma_ev": 0.462, "failures": ["It gave no response to a field. Its ε∞ was very uneven or far too large, as a level in the gap can make it, and is left out."], "structure_from_the_learned_potential": {"cubic_cell_side_angstrom": 11.665, "positions_angstrom": {"B": [[9.226, 3.808, 6.236], [3.008, 9.683, 3.039], [2.902, 6.382, 2.283], [0.702, 8.216, 8.702], [9.972, 5.757, 4.217], [9.94, 5.301, 5.855], [0.476, 7.454, 10.253], [10.792, 4.137, 0.136], [0.391, 7.702, 3.064], [9.475, 7.208, 8.799], [8.265, 8.717, 2.234], [8.469, 2.313, 6.468], [10.288, 3.086, 3.184], [4.407, 5.673, 2.482], [1.656, 6.677, 3.48], [7.694, 10.179, 2.754], [0.044, 6.103, 3.847], [10.749, 0.021, 3.931], [9.852, 4.044, 4.604], [0.182, 4.795, 10.645], [8.632, 5.402, 6.848], [8.451, 2.981, 4.827], [4.949, 7.543, 10.55], [10.791, 4.736, 3.191], [10.055, 4.19, 1.762], [5.49, 9.792, 7.767], [9.371, 5.612, 2.545], [9.018, 7.133, 2.059], [9.861, 2.894, 11.376], [10.095, 9.761, 8.962], [10.71, 1.561, 3.572], [2.451, 6.619, 11.15], [10.932, 6.563, 5.452]], "C": [[2.03, 7.771, 8.011], [11.608, 8.516, 11.39], [7.052, 9.75, 7.886], [8.971, 1.813, 11.174], [4.453, 11.639, 0.1], [2.413, 7.012, 0.948], [3.595, 7.013, 10.131], [8.432, 6.262, 8.106], [2.309, 10.083, 10.331], [2.399, 9.635, 1.649], [11.61, 9.561, 8.568], [8.386, 7.91, 0.874], [5.115, 8.513, 0.173], [9.227, 8.54, 9.589], [1.193, 6.034, 10.359], [0.027, 0.391, 10.435], [9.507, 11.246, 9.069], [7.004, 10.426, 10.544], [9.492, 10.631, 0.475], [6.413, 7.33, 9.995], [4.501, 9.947, 8.964]], "H": [[10.477, 5.143, 11.0], [4.988, 9.663, 6.679], [10.617, 6.832, 8.624], [0.083, 4.13, 9.639], [3.972, 10.336, 3.333]], "Si": [[5.826, 0.652, 1.28], [10.461, 2.187, 6.798], [9.726, 8.797, 11.448], [3.763, 1.404, 10.634], [5.276, 1.711, 3.366], [3.109, 3.803, 5.461], [3.798, 4.577, 7.606], [7.417, 8.868, 9.511], [7.383, 2.303, 0.291], [1.765, 8.831, 4.378], [4.915, 4.974, 4.301], [9.094, 0.883, 5.04], [2.586, 7.558, 6.235], [5.822, 5.245, 1.061], [7.305, 10.857, 4.662], [5.207, 10.181, 10.78], [9.704, 10.608, 2.407], [7.636, 11.34, 8.843], [1.055, 8.269, 1.266], [4.757, 6.323, 6.281], [6.677, 7.342, 0.238], [6.804, 5.957, 8.841], [7.793, 4.086, 1.866], [10.22, 8.563, 5.669], [5.603, 0.707, 5.628], [0.486, 10.107, 10.329], [1.442, 1.099, 11.436], [6.749, 3.468, 3.861], [3.02, 11.232, 8.933], [6.853, 1.714, 7.52], [10.16, 8.369, 3.323], [3.77, 8.23, 1.435], [0.785, 10.899, 7.501], [11.005, 0.695, 8.597], [5.778, 3.766, 8.667], [7.87, 9.12, 6.272], [5.421, 3.286, 10.936], [1.445, 5.687, 5.32], [2.741, 10.864, 0.351], [9.874, 0.257, 10.859], [0.078, 10.376, 5.226], [3.121, 8.69, 9.319], [7.636, 10.74, 0.66], [3.434, 1.37, 4.815], [2.484, 6.114, 8.913], [7.214, 6.794, 6.431]]}}, "structure_relaxed_by_dft": {"cubic_cell_side_angstrom": 11.665, "positions_angstrom": {"B": [[9.263, 3.806, 6.134], [2.942, 9.726, 2.998], [2.816, 6.447, 2.265], [0.666, 8.287, 8.673], [9.825, 5.72, 3.858], [9.606, 5.302, 5.511], [0.418, 7.5, 10.218], [11.557, 3.08, 0.464], [0.313, 7.707, 3.058], [9.408, 7.223, 8.924], [8.507, 8.6, 2.359], [8.481, 2.359, 6.512], [10.614, 2.922, 3.389], [4.324, 5.75, 2.388], [1.59, 6.7, 3.484], [7.68, 10.048, 2.759], [11.629, 6.135, 3.926], [10.846, 11.436, 3.808], [9.76, 3.998, 4.514], [0.772, 4.67, 10.489], [8.664, 5.676, 6.759], [8.354, 2.958, 4.874], [4.936, 7.654, 10.571], [10.88, 4.61, 3.211], [10.77, 3.636, 1.868], [5.411, 9.884, 7.787], [9.609, 5.108, 2.024], [9.177, 6.522, 1.403], [10.125, 2.603, 11.493], [10.012, 9.802, 8.963], [10.764, 1.365, 3.827], [2.469, 6.766, 11.124], [10.541, 6.659, 5.343]], "C": [[2.002, 7.884, 7.965], [11.552, 8.532, 11.353], [6.968, 9.87, 7.923], [8.945, 1.854, 11.242], [4.337, 0.093, 0.101], [2.347, 7.091, 0.909], [3.581, 7.174, 10.103], [8.43, 6.335, 8.086], [2.214, 10.23, 10.342], [2.284, 9.71, 1.615], [11.537, 9.607, 8.537], [8.477, 7.756, 0.926], [5.089, 8.603, 0.197], [9.144, 8.594, 9.608], [1.25, 6.082, 10.254], [11.588, 0.399, 10.429], [9.413, 11.276, 9.068], [6.915, 10.53, 10.58], [9.388, 10.596, 0.458], [6.392, 7.402, 10.023], [4.406, 10.093, 8.96]], "H": [[0.381, 4.322, 0.033], [4.914, 9.657, 6.703], [10.509, 6.695, 9.042], [0.777, 3.796, 9.676], [3.898, 10.416, 3.258]], "Si": [[5.738, 0.77, 1.24], [10.576, 2.244, 6.829], [9.682, 8.812, 11.446], [3.542, 1.51, 10.633], [5.336, 1.758, 3.335], [3.133, 3.88, 5.45], [3.811, 4.676, 7.58], [7.34, 8.978, 9.545], [7.328, 2.403, 0.286], [1.766, 8.829, 4.345], [4.887, 5.009, 4.172], [9.039, 0.945, 5.029], [2.506, 7.571, 6.181], [5.724, 5.302, 0.993], [7.315, 10.868, 4.619], [5.107, 10.304, 10.798], [9.669, 10.484, 2.367], [7.552, 11.422, 8.905], [0.976, 8.325, 1.249], [4.67, 6.349, 6.133], [6.641, 7.428, 0.274], [6.768, 6.057, 8.811], [7.675, 4.21, 1.781], [10.103, 8.623, 5.79], [5.596, 0.765, 5.643], [0.399, 10.17, 10.295], [1.138, 1.368, 11.542], [6.762, 3.553, 3.819], [2.904, 11.373, 8.937], [6.842, 1.789, 7.558], [10.082, 8.123, 3.52], [3.738, 8.29, 1.481], [0.712, 10.979, 7.466], [10.89, 0.727, 8.604], [5.767, 3.845, 8.638], [7.795, 9.247, 6.324], [5.353, 3.344, 10.901], [1.454, 5.622, 5.297], [2.583, 11.035, 0.384], [9.773, 0.235, 10.861], [0.068, 10.253, 5.245], [3.046, 8.841, 9.333], [7.525, 10.764, 0.754], [3.541, 1.545, 4.847], [2.542, 6.261, 8.832], [7.077, 6.986, 6.48]]}}, "run_times": ["melt and quenches on learned NEPs in LAMMPS, and an anneal on PET-MAD-S 1.6, 6 runs (102 to 106 atoms): 5,297 to 5,809 s each on 4 vCPUs (AMD EPYC).", "r²SCAN+rVV10 relaxation in VASP, 6 runs (102 to 106 atoms): 1,166 to 1,955 s each on 16 vCPUs (AMD EPYC, Intel Xeon).", "r²SCAN response to a field in VASP, 4 runs (105 to 106 atoms): 1,342 to 2,038 s each on 16 vCPUs (AMD EPYC, Intel Xeon).", "r²SCAN+rVV10 force constants in VASP, with no result: 565 s on 16 vCPUs (AMD EPYC).", "r²SCAN+rVV10 elastic constants in VASP, 6 runs (102 to 106 atoms): 1,312 to 3,798 s each on 16 vCPUs (AMD EPYC).", "HSE06 levels in VASP, 4 runs (105 to 106 atoms): 80 to 119 s each on 16 vCPUs (AMD EPYC).", "r²SCAN optical spectrum in VASP, 4 runs (105 to 106 atoms): 636 to 993 s each on 16 vCPUs (AMD EPYC).", "r²SCAN+rVV10 force constants in VASP, 3 runs (105 to 106 atoms): 749 to 950 s each on 16 vCPUs (AMD EPYC)."]}